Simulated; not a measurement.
{"series": "Se on C's site in 3C-SiC, at each charge, as a scatterer of heat", "what_changes": "the charge", "about": "These values are gathered from the members' own records, and the series may have further members that aren't given here. A pair of members is compared in the methods that have both. The methods disagree on it if two put it in opposite orders, each by more than any stated margin, and it's otherwise too close to tell if one is within that margin. Signs are counted likewise. A percentage is null where the mean size is within the margin. Agreement between methods doesn't show that they're right.", "quantities": [{"quantity": "the thermal resistivity that 1e20 defects per cm³ add at 300 K, in m K/kW", "methods_and_checks": ["Each value is from VASP's force constants in that method, our T-matrix for one defect, and phono3py's Boltzmann equation, with our own sum over the three lowest branches. HSE06 and PBEsol take part of their force constants from r²SCAN, so the three aren't independent. Scattering by free carriers is left out, and for dopants that give them the measured added resistivity is typically four times r²SCAN's. For other impurities r²SCAN's is typically off by a factor of 1.6, either way. Both missed our pass mark of 1.5. Defects nearly always lower the conductivity, so the tally of signs says little here."], "members": [{"member": "a charge of +2", "r²SCAN": 3.09, "HSE06": 3.09, "PBEsol": 3.57}, {"member": "a charge of +1", "r²SCAN": 3.04, "HSE06": 3.06, "PBEsol": 3.39}], "agreement": {"all methods": {"on_each_member's_sign": {"agree": 2, "disagree": 0}, "on_each_pair's_order": {"agree": 1, "disagree": 0}}, "HSE06 against r²SCAN": {"on_each_member's_sign": {"agree": 2, "disagree": 0}, "on_each_pair's_order": {"agree": 1, "disagree": 0}, "mean_difference": 0.01, "mean_absolute_difference_as_percent_of_the_mean_size": 0.3, "mean_absolute_difference_in_changes_between_members_as_percent_of_their_mean_size": 40.0}, "PBEsol against r²SCAN": {"on_each_member's_sign": {"agree": 2, "disagree": 0}, "on_each_pair's_order": {"agree": 1, "disagree": 0}, "mean_difference": 0.415, "mean_absolute_difference_as_percent_of_the_mean_size": 13.5, "mean_absolute_difference_in_changes_between_members_as_percent_of_their_mean_size": 260.0}}}, {"quantity": "the fall in the conductivity, as a mean over directions, at 300 K with 1e20 defects per cm³, in per cent", "methods_and_checks": ["Each value is from VASP's force constants in that method, our T-matrix for one defect, and phono3py's Boltzmann equation, with our own sum over the three lowest branches. HSE06 and PBEsol take part of their force constants from r²SCAN, so the three aren't independent. Scattering by free carriers is left out, and for dopants that give them the measured added resistivity is typically four times r²SCAN's. For other impurities r²SCAN's is typically off by a factor of 1.6, either way. Both missed our pass mark of 1.5. Defects nearly always lower the conductivity, so the tally of signs says little here."], "members": [{"member": "a charge of +2", "r²SCAN": 59.6, "HSE06": 61.5, "PBEsol": 62.3}, {"member": "a charge of +1", "r²SCAN": 59.2, "HSE06": 61.3, "PBEsol": 61.1}], "agreement": {"margin": 1.0, "all methods": {"on_each_member's_sign": {"agree": 2, "disagree": 0}, "on_each_pair's_order": {"agree": 0, "disagree": 0, "too_close_to_tell": 1}}, "HSE06 against r²SCAN": {"on_each_member's_sign": {"agree": 2, "disagree": 0}, "on_each_pair's_order": {"agree": 0, "disagree": 0, "too_close_to_tell": 1}, "mean_difference": 2.0, "mean_absolute_difference_as_percent_of_the_mean_size": 3.4, "mean_absolute_difference_in_changes_between_members_as_percent_of_their_mean_size": null}, "PBEsol against r²SCAN": {"on_each_member's_sign": {"agree": 2, "disagree": 0}, "on_each_pair's_order": {"agree": 0, "disagree": 0, "too_close_to_tell": 1}, "mean_difference": 2.3, "mean_absolute_difference_as_percent_of_the_mean_size": 3.9, "mean_absolute_difference_in_changes_between_members_as_percent_of_their_mean_size": null}}}, {"quantity": "the guest's mean stiffness against being moved alone, as a change in per cent from that of the atom that it replaces", "methods_and_checks": ["Each value is from VASP's force constants in that method, our T-matrix for one defect, and phono3py's Boltzmann equation, with our own sum over the three lowest branches. HSE06 and PBEsol take part of their force constants from r²SCAN, so the three aren't independent. Scattering by free carriers is left out, and for dopants that give them the measured added resistivity is typically four times r²SCAN's. For other impurities r²SCAN's is typically off by a factor of 1.6, either way. Both missed our pass mark of 1.5."], "members": [{"member": "a charge of +2", "r²SCAN": -12.0, "HSE06": -13.0, "PBEsol": -15.0}, {"member": "a charge of +1", "r²SCAN": -15.0, "HSE06": -16.0, "PBEsol": -17.0}], "agreement": {"margin": 2.0, "all methods": {"on_each_member's_sign": {"agree": 2, "disagree": 0}, "on_each_pair's_order": {"agree": 0, "disagree": 0, "too_close_to_tell": 1}}, "HSE06 against r²SCAN": {"on_each_member's_sign": {"agree": 2, "disagree": 0}, "on_each_pair's_order": {"agree": 1, "disagree": 0}, "mean_difference": -1.0, "mean_absolute_difference_as_percent_of_the_mean_size": 7.4, "mean_absolute_difference_in_changes_between_members_as_percent_of_their_mean_size": 0.0}, "PBEsol against r²SCAN": {"on_each_member's_sign": {"agree": 2, "disagree": 0}, "on_each_pair's_order": {"agree": 0, "disagree": 0, "too_close_to_tell": 1}, "mean_difference": -2.5, "mean_absolute_difference_as_percent_of_the_mean_size": 18.5, "mean_absolute_difference_in_changes_between_members_as_percent_of_their_mean_size": 33.3}}}]}